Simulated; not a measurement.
{"material": "amorphous SiO₂/largely crystalline HfO₂ with an oxide layer of 75% Ta and 25% Sc", "family": "dipole layers between amorphous silica and largely crystalline hafnia", "design": {"dopant": "Sc", "codopant": "Ta", "share": 75}, "added_cations_1e14_per_cm2": {"Sc": 1.81, "Ta": 5.44}, "method": "Learned potentials made this structure. NEP89 quenched the two films, and PET-MAD relaxed them, and then, with every mass set to 25 u, melted the middle of the stack at 5000 K, held it at 3200 K for 4.5 ps, cooled it to 1400 K in 9 ps and then to 100 K, and relaxed it. r²SCAN at 500 eV (PAW, Γ point, dipole correction) then relaxed it for up to 12 steps, towards 0.12 eV/Å. Atoms tagged 0 stayed where the potentials put them, and those tagged 2 moved as one body. The undoped stacks' and crystalline oxides' values were calculated beforehand in the DFT code, with the same PAW files. A threshold shift is the vacuum step of a blank, which is the same stack with a layer of HfO₂, less this stack's.", "check_against_measurements": "This method missed its check: for six elements, differences between mean shifts were 0.32 V off, where 0.25 was allowed and predicting no change gives 0.44. That supports a large change's direction, and not its size. The other quantities are unchecked. Measured with Sc alone, in other stacks: −0.05 V for a whole film of its oxide, with fixed charge taken out (Adachi et al., ECS Transactions 11(4), 157, 2007).", "limits": "There is no silicon channel, gate metal or fixed charge, and the layer was put at the interface by hand. The potentials have no explicit long-range electrostatics. PET-MAD's energies favour large dipoles more than r²SCAN's do, so it probably exaggerates differences between layers. The slab's free faces can set its gap. The melt's height is fixed by an assumed volume for each oxide, which the added thickness mostly repeats.", "note": "This is one small glass. Its step scatters from glass to glass by 0.6 to 1.2 V, depending on the layer, so only the mean of many is a prediction. A state's shares are as the DFT code divides it among the atoms, and another division would give other shares.", "zero_of_the_shifts": "The blank only adds HfO₂ to HfO₂, which should shift nothing, yet its vacuum step lies 0.26 ± 0.05 V from that of the stack with no layer, for an unknown cause. So the zero of these shifts is unsure by about that much, and those from the blank were mostly more negative than the measured ones. This layer's mean shift is negative from the blank and positive from the stack with no layer, so the calculation doesn't show which way it moves a threshold.", "threshold_shift_of_all_cells_V": {"mean": -0.075, "standard_error": 0.071, "cells": 124, "mean_from_the_stack_with_no_layer": 0.193}, "r2SCAN": {"vacuum_step_hafnia_less_silica_eV": -0.953, "slab_gap_eV": 3.749, "highest_filled_state_shares": {"O": 0.95, "Si": 0.0, "Hf": 0.05, "Ta": 0.0, "Sc": 0.0}, "lowest_empty_state_shares": {"O": 0.33, "Si": 0.0, "Hf": 0.04, "Ta": 0.63, "Sc": 0.01}, "threshold_shift_V": -0.869, "largest_force_left_eV_per_angstrom": 0.104, "dopants": {"Sc": {"effective_coordination_number": 5.15, "oxygen_bond_angstrom": 2.078, "share_of_its_oxygens_on_Si": 0.18, "share_of_its_oxygens_on_Hf": 0.73}, "Ta": {"effective_coordination_number": 4.9, "oxygen_bond_angstrom": 1.945, "share_of_its_oxygens_on_Si": 0.19, "share_of_its_oxygens_on_Hf": 0.69}}, "Si_O_Si_bridges": 44, "oxygens_on_one_Si": 9, "O_O_bonds": 0}, "structure_from_the_learned_potentials": {"cell_angstrom": [10.5, 10.5, 29.0], "elements": "O O Si O O O O O O Si Si Si Si O O Si O Si O O O Si Si O O Si O O Si O O O O Si O Si Si O O Si O O O O O O O O Si O O O Si O O O O Si Si Si Si O Si Si O O O O O Si O O Hf O O Hf O Hf Hf O O O Hf Hf O O Hf O Hf O Hf O O O Hf O Hf O O O O O Hf O O O O O O O O O O O O O O O O Hf O O Hf Hf O O O Hf O O Hf Hf O O O Hf O O Hf Hf O Hf Hf Hf O Ta O O O Ta O O Ta O O O O O Ta O O Sc O O O Ta O Sc Ta O", "tags": "11001001010010001110111011101010100111100110100101100101011000010011101021212121212121112222221211111221222211121111211111121122221122221221212211111111111111111111111111", "positions_angstrom": [[10.453, 2.229, 13.562], [4.456, 8.599, 9.645], [0.344, 5.976, 5.962], [9.718, 9.804, 5.15], [1.455, 2.672, 10.056], [4.152, 6.838, 7.649], [7.251, 0.693, 5.035], [8.337, 4.022, 11.099], [0.529, 8.757, 7.269], [7.244, 10.119, 11.096], [0.458, 9.596, 8.641], [3.5, 6.407, 6.222], [4.42, 5.375, 11.478], [6.832, 5.11, 6.512], [0.654, 3.058, 7.693], [5.507, 4.121, 6.38], [6.989, 10.203, 9.518], [9.623, 8.187, 10.887], [7.872, 5.522, 8.941], [6.113, 8.684, 7.654], [2.432, 2.453, 12.433], [5.305, 3.42, 9.476], [8.116, 5.601, 10.578], [4.323, 5.068, 5.765], [0.489, 8.397, 11.742], [1.623, 9.488, 11.294], [2.932, 4.727, 11.186], [5.189, 3.599, 7.888], [0.392, 2.113, 8.986], [5.562, 2.706, 5.508], [4.852, 0.242, 18.28], [8.28, 10.356, 7.238], [8.318, 8.945, 11.635], [6.818, 10.139, 7.921], [4.544, 0.043, 5.118], [4.966, 4.126, 17.136], [2.713, 3.113, 10.972], [5.874, 9.347, 11.754], [9.686, 9.031, 9.492], [5.759, 1.071, 5.672], [3.595, 9.379, 7.269], [4.432, 6.992, 11.697], [6.697, 2.626, 9.682], [9.48, 6.137, 6.892], [1.81, 0.518, 14.22], [8.721, 3.647, 7.242], [3.735, 7.748, 5.26], [1.707, 9.365, 9.671], [0.486, 8.895, 5.635], [9.402, 2.119, 9.653], [9.45, 6.594, 10.702], [1.92, 6.02, 6.44], [4.563, 8.34, 8.073], [4.937, 4.68, 12.849], [1.916, 9.595, 5.19], [5.318, 4.879, 10.209], [0.292, 7.362, 5.065], [4.475, 8.553, 11.241], [8.073, 2.495, 10.52], [8.717, 0.44, 5.766], [3.476, 9.358, 5.64], [0.119, 4.393, 5.483], [10.071, 3.192, 6.477], [1.251, 1.464, 13.005], [9.642, 1.796, 5.765], [0.574, 0.648, 8.265], [3.138, 9.252, 11.838], [1.019, 0.413, 11.765], [4.07, 2.604, 10.188], [8.234, 5.179, 7.379], [7.118, 6.4, 11.555], [5.866, 0.78, 7.268], [6.619, 5.903, 22.439], [7.967, 2.613, 18.8], [4.87, 7.017, 22.148], [6.643, 6.827, 18.718], [6.618, 4.53, 23.911], [3.381, 6.723, 18.677], [1.371, 3.24, 23.539], [6.692, 0.364, 20.099], [3.121, 4.531, 23.91], [3.226, 3.783, 17.724], [8.37, 8.49, 23.535], [3.311, 1.606, 18.279], [1.372, 9.745, 21.952], [7.883, 1.409, 16.289], [6.746, 1.137, 17.973], [1.594, 4.93, 15.469], [3.119, 5.903, 22.436], [3.119, 9.78, 23.911], [10.12, 0.657, 22.435], [10.12, 4.533, 23.911], [3.12, 2.09, 23.965], [6.62, 7.34, 23.964], [9.909, 1.745, 18.691], [1.371, 4.494, 21.955], [8.365, 4.315, 19.849], [10.036, 5.651, 20.245], [10.347, 10.044, 16.153], [6.548, 9.76, 16.514], [5.014, 5.418, 18.213], [8.368, 4.495, 21.956], [8.37, 3.239, 23.538], [10.235, 0.39, 20.237], [10.12, 2.092, 23.963], [3.119, 7.339, 23.961], [4.87, 1.768, 22.148], [10.12, 7.342, 23.963], [6.536, 4.443, 16.37], [5.429, 8.18, 14.353], [10.364, 2.498, 16.73], [8.368, 9.744, 21.951], [2.8, 5.608, 20.185], [8.379, 7.943, 18.381], [6.821, 5.578, 20.299], [6.47, 7.043, 16.639], [8.369, 7.019, 22.147], [3.125, 8.372, 19.97], [6.637, 8.333, 20.145], [8.168, 5.964, 15.959], [3.138, 0.528, 20.231], [1.473, 2.455, 18.816], [10.068, 6.796, 18.557], [6.619, 0.654, 22.438], [1.802, 10.404, 18.004], [4.949, 8.051, 18.344], [10.119, 9.783, 23.904], [1.371, 8.49, 23.535], [4.869, 9.741, 21.954], [1.371, 1.771, 22.148], [8.434, 9.404, 19.86], [1.498, 9.572, 19.833], [4.871, 4.492, 21.953], [6.621, 2.09, 23.964], [6.62, 9.781, 23.91], [4.87, 8.487, 23.537], [10.334, 8.383, 19.855], [8.37, 1.77, 22.147], [3.119, 0.654, 22.439], [8.875, 2.454, 14.831], [1.369, 7.02, 22.146], [4.939, 9.526, 19.875], [10.119, 5.905, 22.439], [4.871, 3.239, 23.537], [7.032, 2.866, 13.991], [1.803, 10.252, 15.929], [9.996, 3.128, 20.136], [1.542, 8.336, 15.127], [9.036, 4.372, 15.23], [8.483, 9.872, 15.697], [8.351, 5.488, 18.121], [5.283, 2.619, 17.819], [5.172, 8.429, 16.133], [0.795, 4.906, 18.01], [8.606, 0.098, 18.255], [3.597, 9.601, 16.088], [1.51, 7.427, 17.996], [6.991, 5.862, 14.223], [1.549, 6.796, 16.092], [7.754, 1.138, 11.472], [2.429, 1.722, 16.418], [7.018, 7.607, 13.175], [8.528, 0.27, 14.167], [10.088, 6.742, 16.442], [3.449, 6.882, 16.497], [1.482, 3.558, 16.797], [4.393, 3.984, 15.55], [1.255, 4.216, 19.939], [5.932, 4.273, 14.419], [8.264, 8.111, 14.896]]}, "structure_after_r2SCAN": {"cell_angstrom": [10.5, 10.5, 29.0], "elements": "O O Si O O O O O O Si Si Si Si O O Si O Si O O O Si Si O O Si O O Si O O O O Si O Si Si O O Si O O O O O O O O Si O O O Si O O O O Si Si Si Si O Si Si O O O O O Si O O Hf O O Hf O Hf Hf O O O Hf Hf O O Hf O Hf O Hf O O O Hf O Hf O O O O O Hf O O O O O O O O O O O O O O O O Hf O O Hf Hf O O O Hf O O Hf Hf O O O Hf O O Hf Hf O Hf Hf Hf O Ta O O O Ta O O Ta O O O O O Ta O O Sc O O O Ta O Sc Ta O", "tags": "11001001010010001110111011101010100111100110100101100101011000010011101021212121212121112222221211111221222211121111211111121122221122221221212211111111111111111111111111", "positions_angstrom": [[10.725, 2.166, 13.484], [4.48, 8.583, 9.643], [0.344, 5.976, 5.962], [9.718, 9.804, 5.15], [1.558, 2.658, 10.023], [4.152, 6.838, 7.649], [7.251, 0.693, 5.035], [8.368, 4.013, 11.082], [0.529, 8.757, 7.269], [7.271, 10.103, 11.085], [0.458, 9.596, 8.641], [3.5, 6.407, 6.222], [4.538, 5.326, 11.463], [6.832, 5.11, 6.512], [0.654, 3.058, 7.693], [5.507, 4.121, 6.38], [7.016, 10.194, 9.51], [9.659, 8.169, 10.869], [7.896, 5.52, 8.928], [6.113, 8.684, 7.654], [2.655, 2.335, 12.357], [5.395, 3.384, 9.451], [8.153, 5.582, 10.549], [4.323, 5.068, 5.765], [0.531, 8.357, 11.714], [1.687, 9.414, 11.243], [3.054, 4.663, 11.179], [5.189, 3.599, 7.888], [0.45, 2.112, 8.992], [5.562, 2.706, 5.508], [5.2, 0.071, 18.104], [8.28, 10.356, 7.238], [8.357, 8.927, 11.613], [6.818, 10.139, 7.921], [4.544, 0.043, 5.118], [5.322, 3.964, 17.001], [2.843, 3.059, 10.922], [5.909, 9.341, 11.729], [9.694, 9.025, 9.486], [5.759, 1.071, 5.672], [3.595, 9.379, 7.269], [4.483, 6.939, 11.658], [6.799, 2.604, 9.603], [9.48, 6.137, 6.892], [2.081, 0.38, 14.067], [8.721, 3.647, 7.242], [3.735, 7.748, 5.26], [1.732, 9.299, 9.622], [0.486, 8.895, 5.635], [9.485, 2.118, 9.694], [9.485, 6.574, 10.696], [1.92, 6.02, 6.44], [4.563, 8.34, 8.073], [5.124, 4.637, 12.803], [1.916, 9.595, 5.19], [5.418, 4.834, 10.184], [0.292, 7.362, 5.065], [4.537, 8.504, 11.236], [8.13, 2.478, 10.51], [8.717, 0.44, 5.766], [3.476, 9.358, 5.64], [0.119, 4.393, 5.483], [10.071, 3.192, 6.477], [1.477, 1.358, 12.914], [9.642, 1.796, 5.765], [0.574, 0.648, 8.265], [3.181, 9.173, 11.821], [1.12, 0.365, 11.667], [4.185, 2.536, 10.142], [8.234, 5.179, 7.379], [7.13, 6.394, 11.472], [5.866, 0.78, 7.268], [7.009, 5.714, 22.241], [8.34, 2.432, 18.634], [5.261, 6.827, 21.95], [7.009, 6.651, 18.55], [7.008, 4.341, 23.713], [3.723, 6.561, 18.501], [1.762, 3.05, 23.341], [7.068, 0.188, 19.907], [3.511, 4.341, 23.712], [3.587, 3.592, 17.615], [8.761, 8.3, 23.337], [3.674, 1.451, 18.106], [1.763, 9.555, 21.754], [8.212, 1.27, 16.142], [7.093, 0.973, 17.833], [1.955, 4.767, 15.283], [3.509, 5.714, 22.239], [3.51, 9.591, 23.713], [10.51, 0.467, 22.237], [10.51, 4.343, 23.714], [3.511, 1.9, 23.768], [7.011, 7.15, 23.766], [10.285, 1.568, 18.5], [1.762, 4.305, 21.757], [8.754, 4.137, 19.658], [10.426, 5.47, 20.051], [10.691, 9.888, 15.985], [6.88, 9.61, 16.348], [5.369, 5.261, 18.056], [8.759, 4.305, 21.758], [8.761, 3.05, 23.341], [10.595, 0.212, 20.045], [10.511, 1.902, 23.765], [3.51, 7.15, 23.764], [5.261, 1.578, 21.951], [10.511, 7.153, 23.765], [6.879, 4.289, 16.211], [5.652, 8.008, 14.234], [10.712, 2.394, 16.566], [8.759, 9.555, 21.753], [3.182, 5.438, 20.002], [8.752, 7.76, 18.203], [7.212, 5.396, 20.107], [6.814, 6.889, 16.479], [8.76, 6.829, 21.95], [3.483, 8.204, 19.785], [7.007, 8.168, 19.953], [8.532, 5.849, 15.797], [3.504, 0.354, 20.039], [1.827, 2.28, 18.617], [10.454, 6.625, 18.371], [7.01, 0.464, 22.24], [2.113, 10.257, 17.824], [5.304, 7.88, 18.18], [10.51, 9.593, 23.707], [1.762, 8.3, 23.337], [5.26, 9.552, 21.756], [1.762, 1.582, 21.95], [8.816, 9.22, 19.663], [1.86, 9.404, 19.648], [5.261, 4.303, 21.755], [7.011, 1.9, 23.767], [7.011, 9.591, 23.712], [5.261, 8.298, 23.339], [10.712, 8.206, 19.668], [8.76, 1.581, 21.949], [3.51, 0.464, 22.241], [9.147, 2.366, 14.708], [1.76, 6.83, 21.948], [5.297, 9.353, 19.69], [10.51, 5.715, 22.241], [5.261, 3.049, 23.339], [7.324, 2.76, 13.822], [2.136, 10.095, 15.767], [10.386, 2.958, 19.928], [1.908, 8.19, 14.952], [9.379, 4.276, 15.037], [8.82, 9.759, 15.548], [8.742, 5.311, 17.93], [5.654, 2.46, 17.674], [5.492, 8.282, 16.025], [1.222, 4.778, 17.82], [8.969, -0.086, 18.048], [3.928, 9.453, 15.966], [1.875, 7.29, 17.797], [7.327, 5.726, 14.082], [1.911, 6.637, 15.898], [7.784, 1.123, 11.451], [2.79, 1.56, 16.237], [7.237, 7.514, 13.121], [8.873, 0.159, 14.018], [10.456, 6.606, 16.259], [3.811, 6.72, 16.327], [1.868, 3.395, 16.601], [4.713, 3.821, 15.441], [1.644, 4.039, 19.742], [6.234, 4.161, 14.287], [8.571, 8.004, 14.745]]}, "run_times": ["melt and quench of 2 cells with the learned potential PET-MAD, 64 runs (170 atoms): 2,195 to 5,505 s each on 4 vCPUs (AMD EPYC, Intel Xeon).", "r²SCAN relaxation, 126 runs (170 atoms): 146 to 971 s each on 16 vCPUs (AMD EPYC, Intel Xeon).", "HSE06 single point, 4 runs (170 atoms): 446 to 531 s each on 16 vCPUs (AMD EPYC)."]}